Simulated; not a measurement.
{"formula": "TiNi4Zn", "space_group": "F-43m", "property": "electric field gradients and quadrupole couplings", "method": {"name": "r²SCAN", "program": "our DFT code", "known_error": "In our tests on 74 crystals, 83 quadrupole couplings of various elements lay typically 10% from the measured ones, and within 25% four times in five, though small ones can be far off."}, "notes": ["The gradients are for atoms at rest. Vzz is the tensor's principal value of largest size. A coupling is the size of eQVzz/h, for the isotope's tabulated quadrupole moment Q (Stone, IAEA, INDC(NDS)-0833, 2021).", "The gradient at Ni is less sure than the known error says. In our repeats of gradients over 0.3 × 10²¹ V/m² that passed our other checks, our DFT code's and VASP's sizes differed by over a quarter at 17 of 48 sites of Ni and 12 of 44 of Ir, against 4% of all others."], "values": {"sites": {"Ti": {"Vzz_1e21_V_per_m2": 0.0}, "Ni": {"Vzz_1e21_V_per_m2": -4.23, "asymmetry": 0.0, "Vzz_axis": "along ⟨111⟩", "isotope": "61Ni", "quadrupole_coupling_size_MHz": 16.6, "highest_NQR_line_MHz": 8.28}, "Zn": {"Vzz_1e21_V_per_m2": 0.0}}}, "structure": {"cell": {"a": 6.576}, "sites": [["Ti", "4a", 0, 0, 0], ["Ni", "16e", 0.6246, 0.6246, 0.6246], ["Zn", "4c", 0.25, 0.25, 0.25]], "relaxed_in": "r²SCAN", "starting_structure": "a calculated one from the Alexandria database"}, "ground_state": {"method": "r²SCAN", "program": "our DFT code", "energy_above_hull_meV_per_atom": 101, "magnetic_order": "none"}, "notes_on_the_results": {"notes": ["Among the atoms of Ni, Vzz lies along 4 different directions.", "By Löwdin's projections, Ni's d orbitals hold 8.89 electrons, and dxy + dx²−y² − (dxz + dyz)/2 − dz² is +0.05, with z along the axis of Vzz. These counts move charge from anions to cations, so they compare only between sites with like neighbours, and to about 0.03 electron. A positive imbalance makes Vzz more positive, but uneven p orbitals, which aren't counted, often outweigh it."]}, "run_times": {"this_property": ["Our DFT code, r²SCAN single point with electric field gradients, 2 runs (6 atoms): 22 s (18×18×18 k-mesh) and 24 s (14×14×14 k-mesh) on 4 vCPUs.", "Our DFT code, r²SCAN single point (6 atoms, 11×11×11 k-mesh): 16 s on 4 vCPUs (Intel Xeon).", "Together these used 4.1 vCPU-minutes."]}}